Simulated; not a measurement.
{"series": "Capture at the (-1/-2) level of defects on a site of Ge in germanium", "what_changes": "the atom that is put in", "about": "These values are gathered from the members' own records, and the series may have further members that aren't given here. A pair of members is compared in the methods that have both. The methods disagree on it if two put it in opposite orders, each by more than any stated margin, and it's otherwise too close to tell if one is within that margin. Signs are counted likewise. A percentage is null where the mean size is within the margin. Agreement between methods doesn't show that they're right.", "quantities": [{"quantity": "the level above the valence band, in eV", "methods_and_checks": ["DFT, in supercells of 120 to 224 sites, with the screened hybrid HSE06, r²SCAN with 1/ε∞ of exact exchange (DD-r²SCAN), the middle-range hybrid HISS and plain r²SCAN. Each has its own band edges and its own curves, along the line between the two charges' minima. A small v is a vacancy. HSE06's levels passed their lab check, missing 55 measured ones, mostly in Si, Ge and GaN, by 0.13 eV on average (10% of the gap), while HISS's and r²SCAN's failed it. HSE06's differences within a host missed by 0.14 eV, nearly their own mean size, its only three in oxides were about 0.4 eV too shallow, and no gate oxide or silicon nitride was checked."], "members": [{"member": "v_Ge", "note": "Its own record has further notes.", "HSE06": 0.33, "DD-r²SCAN": 0.34}, {"member": "O_Ge", "note": "Its own record has further notes. In O_Ge(-1), O has left its site. In O_Ge(-2), O has left its site.", "HISS": 0.78, "r²SCAN": 0.42}, {"member": "Cr_Ge", "note": "Its own record has further notes. It's outside the gap in DD-r²SCAN and r²SCAN.", "HSE06": 0.76, "DD-r²SCAN": 0.78, "HISS": 0.83, "r²SCAN": 0.67}, {"member": "Mn_Ge"}, {"member": "Fe_Ge", "note": "It's outside the gap in r²SCAN.", "r²SCAN": 0.5}, {"member": "Co_Ge", "note": "Its own record has further notes.", "DD-r²SCAN": 0.34, "HISS": 0.35, "r²SCAN": 0.31}, {"member": "Ni_Ge", "note": "Its own record has further notes.", "DD-r²SCAN": 0.39, "r²SCAN": 0.36}, {"member": "Cu_Ge", "note": "Its own record has further notes.", "HSE06": 0.36, "DD-r²SCAN": 0.36, "HISS": 0.47}, {"member": "Pd_Ge", "note": "Its own record has further notes. It's outside the gap in r²SCAN.", "HSE06": 0.66, "HISS": 0.82, "r²SCAN": 0.54}, {"member": "Ag_Ge", "note": "Its own record has further notes.", "HSE06": 0.53, "HISS": 0.68, "r²SCAN": 0.44}, {"member": "Pt_Ge", "note": "Its own record has further notes. It's outside the gap in r²SCAN.", "HSE06": 0.68, "DD-r²SCAN": 0.66, "HISS": 0.85, "r²SCAN": 0.57}, {"member": "Au_Ge", "note": "Its own record has further notes. It's outside the gap in r²SCAN.", "HISS": 0.76, "r²SCAN": 0.5}, {"member": "Hg_Ge", "note": "Its own record has further notes.", "HSE06": 0.32, "DD-r²SCAN": 0.32, "r²SCAN": 0.26}]}, {"quantity": "the mean of the two charges' relaxation energies, in eV", "methods_and_checks": ["DFT, in supercells of 120 to 224 sites, with the screened hybrid HSE06, r²SCAN with 1/ε∞ of exact exchange (DD-r²SCAN), the middle-range hybrid HISS and plain r²SCAN. Each has its own band edges and its own curves, along the line between the two charges' minima. A small v is a vacancy. These missed their lab check: 20 in HSE06, mostly in GaN, were too large by 0.17 eV on average (53% of their mean), as an offset and not a factor, though changes within a host were good to 28%."], "members": [{"member": "v_Ge", "note": "Its own record has further notes."}, {"member": "O_Ge", "note": "Its own record has further notes. In O_Ge(-1), O has left its site. In O_Ge(-2), O has left its site."}, {"member": "Cr_Ge", "note": "Its own record has further notes."}, {"member": "Mn_Ge"}, {"member": "Fe_Ge"}, {"member": "Co_Ge", "note": "Its own record has further notes."}, {"member": "Ni_Ge", "note": "Its own record has further notes."}, {"member": "Cu_Ge", "note": "Its own record has further notes."}, {"member": "Pd_Ge", "note": "Its own record has further notes."}, {"member": "Ag_Ge", "note": "Its own record has further notes."}, {"member": "Pt_Ge", "note": "Its own record has further notes."}, {"member": "Au_Ge", "note": "Its own record has further notes."}, {"member": "Hg_Ge", "note": "Its own record has further notes."}]}, {"quantity": "the classical barrier to capturing an electron, in eV, where the level is in the gap and the curves give one under 2.5", "methods_and_checks": ["DFT, in supercells of 120 to 224 sites, with the screened hybrid HSE06, r²SCAN with 1/ε∞ of exact exchange (DD-r²SCAN), the middle-range hybrid HISS and plain r²SCAN. Each has its own band edges and its own curves, along the line between the two charges' minima. A small v is a vacancy. These missed their lab check: half of 16 in HSE06 were 0.12 to 2.3 eV where the measured activation energy is under 0.09, so a high one doesn't show that the real capture is slow."], "members": [{"member": "v_Ge", "note": "Its own record has further notes."}, {"member": "O_Ge", "note": "Its own record has further notes. In O_Ge(-1), O has left its site. In O_Ge(-2), O has left its site.", "HSE06": 0.01, "DD-r²SCAN": 0.0}, {"member": "Cr_Ge", "note": "Its own record has further notes.", "HSE06": 0.01}, {"member": "Mn_Ge", "r²SCAN": 0.01}, {"member": "Fe_Ge", "DD-r²SCAN": 0.01}, {"member": "Co_Ge", "note": "Its own record has further notes."}, {"member": "Ni_Ge", "note": "Its own record has further notes.", "r²SCAN": 0.01}, {"member": "Cu_Ge", "note": "Its own record has further notes. HSE06's, DD-r²SCAN's, HISS's and r²SCAN's rest on an extended curve."}, {"member": "Pd_Ge", "note": "Its own record has further notes.", "HSE06": 0.0, "DD-r²SCAN": 0.0}, {"member": "Ag_Ge", "note": "Its own record has further notes. HSE06's, DD-r²SCAN's and HISS's rest on an extended curve.", "r²SCAN": 0.01}, {"member": "Pt_Ge", "note": "Its own record has further notes.", "HSE06": 0.0, "DD-r²SCAN": 0.01}, {"member": "Au_Ge", "note": "Its own record has further notes.", "HSE06": 0.01, "DD-r²SCAN": 0.0}, {"member": "Hg_Ge", "note": "Its own record has further notes."}]}, {"quantity": "the classical barrier to capturing a hole, in eV, where the level is in the gap and the curves give one under 2.5", "methods_and_checks": ["DFT, in supercells of 120 to 224 sites, with the screened hybrid HSE06, r²SCAN with 1/ε∞ of exact exchange (DD-r²SCAN), the middle-range hybrid HISS and plain r²SCAN. Each has its own band edges and its own curves, along the line between the two charges' minima. A small v is a vacancy. These missed their lab check: half of 16 in HSE06 were 0.12 to 2.3 eV where the measured activation energy is under 0.09, so a high one doesn't show that the real capture is slow."], "members": [{"member": "v_Ge", "note": "Its own record has further notes. HSE06's rests on an extended curve."}, {"member": "O_Ge", "note": "Its own record has further notes. In O_Ge(-1), O has left its site. In O_Ge(-2), O has left its site. HSE06's is 0.4 to 0.6, by where the extension begins. DD-r²SCAN's, HISS's and r²SCAN's rest on an extended curve. In HSE06 the range of the hole's barrier includes an extension from a point at which two orbitals seem to mix, which tends to be too high."}, {"member": "Cr_Ge", "note": "Its own record has further notes. HSE06's and HISS's rest on an extended curve."}, {"member": "Mn_Ge", "note": "HSE06's, DD-r²SCAN's, HISS's and r²SCAN's rest on an extended curve."}, {"member": "Fe_Ge"}, {"member": "Co_Ge", "note": "Its own record has further notes. HSE06's, DD-r²SCAN's, HISS's and r²SCAN's rest on an extended curve."}, {"member": "Ni_Ge", "note": "Its own record has further notes. HSE06's, DD-r²SCAN's and HISS's rest on an extended curve."}, {"member": "Cu_Ge", "note": "Its own record has further notes. HSE06's and DD-r²SCAN's rest on an extended curve."}, {"member": "Pd_Ge", "note": "Its own record has further notes. HSE06's, DD-r²SCAN's and HISS's rest on an extended curve."}, {"member": "Ag_Ge", "note": "Its own record has further notes. HSE06's is not found, as the level stops moving."}, {"member": "Pt_Ge", "note": "Its own record has further notes. HSE06's, DD-r²SCAN's and HISS's rest on an extended curve."}, {"member": "Au_Ge", "note": "Its own record has further notes. HSE06's is not found, as too few points count."}, {"member": "Hg_Ge", "note": "Its own record has further notes. HSE06's, DD-r²SCAN's, HISS's and r²SCAN's rest on an extended curve."}]}]}